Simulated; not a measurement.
{"formula": "Zr2Nb4C3Sb3", "space_group": "C2/c", "property": "relaxed structure and formation energy", "method": {"name": "r²SCAN", "program": "dft", "known_error": "On compounds other than oxides and halides in our tests, it missed measured formation enthalpies by 0.06 eV per atom and volumes by 1.6% on average. Its competing phases and elements may have used any of our builds. Put on one zero, their energies agreed within 0.13 meV per atom in nine of ten, but about one magnetic run in fifty ended in another state."}, "notes": ["A learned potential took the relaxation's first steps, and DFT finished it. No distortion of lower symmetry was looked for, except any that an order of spins or orbitals brings, so the crystal may be unstable against one.", "The values with spin–orbit coupling rest on a further run, with no atom moved. All the others leave it out.", "The hull is built from a list of measured and predicted phases of these elements, in the same method. Most of those were relaxed by a learned potential and then loosely by DFT, which in a few left the potential's cell as it was.", "In our tests the cohesive energies of 22 transition metals missed by 0.4 eV per atom on average, and a compound carries its elements' errors in proportion.", "The states at the Fermi level are averaged over about 0.1 eV.", "A label such as Nb1 counts that element's sites, in the structure's order.", "Our list of phases has no other structure of this formula, so none was compared."], "values": {"formation_energy_eV_per_atom": -0.637, "energy_above_hull_meV_per_atom": 59, "cohesive_energy_eV_per_atom": 6.27, "band_gap_eV": 0.0, "states_at_fermi_level_per_eV_per_atom": 0.34, "unenhanced_sommerfeld_coefficient_mJ_per_K2_per_mol_of_atoms": 0.79, "density_g_per_cm3": 7.95, "volume_Å3_per_atom": 16.63, "magnetic_order": "none", "formation_energy_with_spin_orbit_eV_per_atom": -0.637, "band_gap_with_spin_orbit_eV": 0.0, "states_at_fermi_level_with_spin_orbit_per_eV_per_atom": 0.34, "dimensions_of_bonding": 3, "is_polar": false, "nearest_neighbours_Å": {"Nb–C": 2.23, "Zr–C": 2.32, "Zr–Sb": 2.92}, "neighbours": {"Zr": "3 C (2 at 2.32 and 1 at 2.33 Å), 3 Sb (1 at 2.92 and 2 at 2.93 Å), 8 Nb (2 at 3.01 and 6 at 3.41 to 3.44 Å) and 1 Zr at 3.12 Å", "Nb1 and Nb2": "3 C at 2.23 to 2.25 Å, 5 Nb (2 at 2.90 to 2.91 and 3 at 3.41 to 3.43 Å), 3 Sb at 2.94 to 2.95 Å and 4 Zr (1 at 3.01 and 3 at 3.41 to 3.44 Å)", "C1 and C2": "4 Nb at 2.23 to 2.25 Å and 2 Zr at 2.32 to 2.33 Å [CNb₄Zr₂ octahedron, angles 80 to 100°]", "Sb1 and Sb2": "2 Zr at 2.92 to 2.93 Å, 4 Nb at 2.94 to 2.95 Å and 4 Sb at 3.33 to 3.34 Å"}, "lowest_mixture_of_other_formulas": [{"formula": "Nb6C5", "space_group": "P3_112", "share_of_atoms": 0.55, "formation_energy_eV_per_atom": -0.702, "structure_is_by_analogy": true}, {"formula": "Zr5Sb9", "space_group": "P4/n", "share_of_atoms": 0.198, "formation_energy_eV_per_atom": -0.663, "structure_is_by_analogy": true}, {"formula": "ZrSb", "space_group": "Cmcm", "share_of_atoms": 0.192, "formation_energy_eV_per_atom": -0.814, "structure_is_from": "the Materials Project"}, {"formula": "Nb5Sb4", "space_group": "I4/m", "share_of_atoms": 0.06, "formation_energy_eV_per_atom": -0.367, "structure_is_from": "the Materials Project"}], "energy_above_that_mixture_meV_per_atom": 59}, "structure": {"cell": {"a": 10.249, "b": 5.931, "c": 13.57, "beta": 104.55}, "sites": [["Zr", "8f", 0.0517, 0.0824, 0.9072], ["Nb", "8f", 0.1105, 0.4151, 0.0807], ["Nb", "8f", 0.2238, 0.4176, 0.4194], ["C", "4c", 0.25, 0.25, 0], ["C", "8f", 0.0833, 0.2504, 0.4999], ["Sb", "4e", 0, 0.5675, 0.25], ["Sb", "8f", 0.175, 0.092, 0.2499]], "relaxed_in": "r²SCAN", "before_relaxation": {"source": "a calculated one from the Open Quantum Materials Database", "space_group": "C2/c", "cell": {"a": 10.234, "b": 5.915, "c": 13.738, "beta": 104.34}, "sites": [["Zr", "8f", 0.0515, 0.0824, 0.9076], ["Nb", "8f", 0.1105, 0.4137, 0.0811], ["Nb", "8f", 0.2242, 0.4179, 0.4189], ["C", "4c", 0.25, 0.25, 0], ["C", "8f", 0.0838, 0.2518, 0.5], ["Sb", "4e", 0, 0.5669, 0.25], ["Sb", "8f", 0.1748, 0.0903, 0.2501]]}}, "notes_on_the_results": {"notes": ["Through its 3 C, Zr shares edges with 1 Zr and 2 Nb, and corners with 1 Zr (Zr–C–Zr 180°) and 8 Nb. Through its 3 C, each Nb shares edges with 1 Zr and 2 Nb, and corners with 4 Zr and 5 Nb (Nb–C–Nb 99 to 180°). That count leaves out Sb.", "The formation energy is relative to ω-Zr (lower in r²SCAN than its usual form), bcc Nb, graphite and rhombohedral Sb.", "No lower state came from starting with parallel spins."]}, "run_times": {"relaxation_and_ground_state": ["The learned potential PET-MAD, first guess at the structure, which DFT may not use (24 atoms): 24 s on 4 vCPUs (Intel Xeon).", "r²SCAN single point (24 atoms, 24 k-points, spin-polarised): 45 s on 4 vCPUs (Intel Xeon).", "r²SCAN single point, 4 runs (24 atoms): from 5 s (100 k-points, light settings) to 22 s (100 k-points, spin-polarised, light settings) on 16 vCPUs, summing to 50 s.", "r²SCAN relaxation, 2 runs (24 atoms): 37 s (96 k-points, 6 steps) and 46 s (240 k-points, 4 steps) on 16 vCPUs (Intel Xeon).", "r²SCAN single point with band energies (24 atoms, 144 k-points, bands at 178 k-points): 33 s on 16 vCPUs (AMD EPYC).", "r²SCAN single point with density of states (24 atoms, 50 k-points, 400-point k-mesh for the density of states): 34 s on 16 vCPUs (Intel Xeon).", "r²SCAN+SOC single point with density of states (24 atoms, 50 k-points, 400-point k-mesh for the density of states): 42 s on 16 vCPUs (AMD EPYC).", "Together these used 69 vCPU-minutes."]}}